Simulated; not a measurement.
{"material": "amorphous Mg₀.₆Lu₀.₄O₁.₂ on 4H-SiC", "family": "amorphous insulators on GaN and silicon carbide", "design": {"channel": "4H-SiC", "host": "Mg", "guest": "Lu", "share": 0.4, "nitrogen": 0}, "what": "band alignment of amorphous Mg₀.₆Lu₀.₄O₁.₂ on 4H-SiC(0001)", "method": "The line-up is the mean of 10 stacks in r²SCAN, and the insulator's edges are the median of 6 vibrating cells in dielectric-dependent PBE0. All were quenched with the learned potential PET-MAD. The channel's edges are HSE06's, with spin–orbit coupling. The code is our DFT code, but for the channel's lattice and spin–orbit shift and the permittivity, which are VASP's. The interfaces are abrupt, with no interlayer. A stack has a gap if r²SCAN gives it over 0.3 eV at its one k-point. The others are averaged in, and the barriers are unsound if they are the majority. The optical permittivity is from r²SCAN in VASP.", "check_against_measurements": {"summary": "Barriers for holes were compared with 18 photoemission values from three groups, mostly of simple oxides on GaN. A change of insulator within one group's values was 0.63 eV off, against 1.03 eV for predicting no change, but among the metal oxides alone it was hardly better than predicting no change. Barriers for electrons failed the same check (1.6 eV off, no better than no change), and oxynitrides, the interface's own dipole and the other properties are unchecked.", "properties": {"barrier for holes": {"bar": "missed, with an error in a change of 0.63 eV, where 0.5 was allowed and predicting no change gives 1.03", "least_change_taken_as_resolved": "0.65 eV"}}, "failed": {"barrier for electrons": "an error in a change of 1.63 eV, against a bar of 0.50 and 1.60 for predicting no change"}}, "known_limit": "Against 12 measured cases on GaN and SiC, ten of this method's conduction edges were within about 0.8 eV, as often high as low. MgO's was about 3 eV too low, and that of an oxide of Al and Ti 1.5 eV too high. So a change in the barrier for electrons between insulators was no better than predicting none.", "caveats": ["By our own rule, a cell is partly crystallised if its cations' strongest Bragg peak is over half a perfect crystal's. Glassy ones have 0.15 to 0.4 of it, and some lie between.", "The hybrid's gaps of these glasses can miss those of real films by about 2 eV either way. Silica's is 9.9 eV against a measured 8.9 (Afanas'ev and Stesmans, 2000), and MgO's barriers on GaN are 2.3 eV for holes and 0.1 for electrons, against a measured 1.2 and 2.8 (Supardan and colleagues, 2019)."], "why_null": "On GaN, this method put the conduction edge about 3 eV too low for MgO, and 1.5 eV too high for an oxide of Al and Ti, so it gives no barrier for electrons for insulators like those.", "percent_of_stacks_with_a_gap": 100.0, "channel_gap_ev": 3.137, "values": {"electron_barrier_ev": null, "hole_barrier_ev": 2.563, "insulator_gap_ev": 5.548, "density_g_cm3": 6.086, "optical_permittivity": 3.256}, "standard_errors_of_sampling": {"electron_barrier_ev": null, "hole_barrier_ev": 0.119, "insulator_gap_ev": 0.118, "density_g_cm3": 0.055, "optical_permittivity": 0.021}, "partly_crystallised_but_counted_with_the_rest": {"stacks": "0 of 10", "cells_of_the_glass": "0 of 6"}, "definitions": "The barrier for holes is the channel's valence edge less the insulator's, and that for electrons is the insulator's conduction edge less the channel's. By our own rule, the glass's valence edge passes over one filled level for every 20 anions, which in oxides usually puts it 0.2 to 0.7 eV under the highest, and with nitrogen can put it further. Its conduction edge passes over up to as many empty levels that are spread over fewer than ten atoms.", "run_times": ["r²SCAN and HSE06 on the channel's crystal in our DFT code (8 atoms): 8 s on 16 vCPUs (Intel Xeon).", "melt, quench and vibrations of the glass with PET-MAD, 6 runs (110 atoms): 1,781 to 2,614 s each on 4 vCPUs (AMD EPYC).", "r²SCAN relaxation of the glass in our DFT code, 6 runs (110 atoms): 195 to 637 s each on 16 vCPUs (Intel Xeon).", "levels of the glass in our DFT code, once with HSE06 and twice with dielectric-dependent PBE0, 6 runs (110 atoms): 426 to 888 s each on 16 vCPUs (AMD EPYC, Intel Xeon).", "melt and quench of the insulator on the channel with PET-MAD, 10 runs (290 atoms): 672 to 1,357 s each on 16 vCPUs (AMD EPYC, Intel Xeon).", "r²SCAN relaxation of the stack in our DFT code, 10 runs (386 atoms): 282 to 606 s each on 16 vCPUs (Intel Xeon)."]}